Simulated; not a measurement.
{"material": "amorphous SiO₂/largely crystalline HfO₂ with an oxide layer of 75% Ca and 25% Sn", "family": "dipole layers between amorphous silica and largely crystalline hafnia", "design": {"dopant": "Sn", "codopant": "Ca", "share": 75}, "added_cations_1e14_per_cm2": {"Ca": 5.44, "Sn": 1.81}, "method": "Learned potentials made this structure. NEP89 quenched the two films, and PET-MAD relaxed them, and then, with every mass set to 25 u, melted the middle of the stack at 5000 K, held it at 3200 K for 4.5 ps, cooled it to 1400 K in 9 ps and then to 100 K, and relaxed it. r²SCAN at 500 eV (PAW, Γ point, dipole correction) then relaxed it for up to 12 steps, towards 0.12 eV/Å. Atoms tagged 0 stayed where the potentials put them, and those tagged 2 moved as one body. The undoped stacks' and crystalline oxides' values were calculated beforehand in the DFT code, with the same PAW files. A threshold shift is the vacuum step of a blank, which is the same stack with a layer of HfO₂, less this stack's.", "check_against_measurements": "This method missed its check: for six elements, differences between mean shifts were 0.32 V off, where 0.25 was allowed and predicting no change gives 0.44. That supports a large change's direction, and not its size. The other quantities are unchecked. No measured shift was compared for Ca. No measured shift was compared for Sn.", "limits": "There is no silicon channel, gate metal or fixed charge, and the layer was put at the interface by hand. The potentials have no explicit long-range electrostatics. PET-MAD's energies favour large dipoles more than r²SCAN's do, so it probably exaggerates differences between layers. The slab's free faces can set its gap. The melt's height is fixed by an assumed volume for each oxide, which the added thickness mostly repeats.", "note": "This is one small glass. Its step scatters from glass to glass by 0.6 to 1.2 V, depending on the layer, so only the mean of many is a prediction. A state's shares are as the DFT code divides it among the atoms, and another division would give other shares.", "zero_of_the_shifts": "The blank only adds HfO₂ to HfO₂, which should shift nothing, yet its vacuum step lies 0.26 ± 0.05 V from that of the stack with no layer, for an unknown cause. So the zero of these shifts is unsure by about that much, and those from the blank were mostly more negative than the measured ones.", "threshold_shift_of_all_cells_V": {"mean": -0.666, "standard_error": 0.08, "cells": 123, "mean_from_the_stack_with_no_layer": -0.394}, "r2SCAN": {"vacuum_step_hafnia_less_silica_eV": -1.6, "slab_gap_eV": 2.886, "highest_filled_state_shares": {"O": 0.94, "Si": 0.03, "Hf": 0.0, "Ca": 0.03, "Sn": 0.0}, "lowest_empty_state_shares": {"O": 0.56, "Si": 0.01, "Hf": 0.15, "Ca": 0.04, "Sn": 0.24}, "threshold_shift_V": -0.018, "largest_force_left_eV_per_angstrom": 0.607, "dopants": {"Ca": {"effective_coordination_number": 4.98, "oxygen_bond_angstrom": 2.367, "share_of_its_oxygens_on_Si": 0.58, "share_of_its_oxygens_on_Hf": 0.5}, "Sn": {"effective_coordination_number": 5.74, "oxygen_bond_angstrom": 2.068, "share_of_its_oxygens_on_Si": 0.1, "share_of_its_oxygens_on_Hf": 0.8}}, "Si_O_Si_bridges": 42, "oxygens_on_one_Si": 12, "O_O_bonds": 0}, "structure_from_the_learned_potentials": {"cell_angstrom": [10.5, 10.5, 29.0], "elements": "O O O O O O Si Si O Si Si O Si Si O O O Si O O O O O Si O Si O O O O O O Si O O Si Si Si O Si O O O O Si O O O Si O O Si Si Si O Si O O O Si O Si O O O Si O O O Si O O O Hf O Hf O O Hf O O O O O Hf Hf O O O O O O Hf O Hf O O O O Hf O O O O O O Hf Hf Hf Hf O O Hf O O O Hf Hf O O O Hf O O O Hf Hf Hf O Hf O O O Hf Hf O O Hf O O O O O Hf O O O Ca O Ca Ca O Sn Sn O Ca O O O O Ca Ca", "tags": "010010110101110000001111100001100101110110010101000011100010001111111111211221122212122212112112111122211112121122222122212122222121121112112111111111111111111111", "positions_angstrom": [[6.141, 8.973, 7.404], [1.193, 5.879, 11.941], [9.391, 1.949, 9.163], [10.166, 5.298, 6.357], [0.793, 7.678, 9.954], [6.963, 2.756, 8.516], [8.328, 3.194, 9.278], [1.253, 9.932, 13.241], [1.742, 6.793, 5.585], [4.384, 8.485, 10.475], [8.683, 5.002, 6.964], [9.081, 0.742, 11.256], [8.784, 6.344, 16.726], [3.892, 9.388, 15.011], [5.403, 3.307, 6.558], [3.148, 7.397, 7.762], [1.824, 9.548, 8.086], [3.17, 6.574, 6.358], [3.683, 3.306, 8.536], [4.172, 9.455, 9.153], [5.107, 9.254, 11.725], [10.338, 3.301, 11.896], [6.246, 6.982, 12.65], [3.221, 3.586, 10.024], [5.3, 7.266, 10.013], [0.199, 6.823, 6.108], [8.494, 9.266, 6.68], [4.538, 7.1, 5.629], [6.724, 8.22, 5.108], [3.334, 2.136, 10.728], [8.026, 3.136, 10.863], [7.877, 6.436, 6.742], [0.592, 8.653, 8.674], [1.678, 4.072, 10.164], [10.077, 9.801, 9.157], [9.057, 0.44, 9.642], [1.515, 7.402, 11.369], [5.848, 8.471, 13.004], [7.638, 0.006, 8.918], [7.003, 5.527, 12.47], [2.411, 9.759, 14.443], [3.407, 5.007, 6.609], [8.854, 4.558, 8.537], [4.232, 1.96, 13.173], [5.357, 8.448, 6.047], [8.524, 5.564, 12.908], [4.016, 9.436, 6.389], [4.653, 8.22, 14.163], [8.147, 7.855, 5.898], [7.968, 3.675, 6.278], [6.979, 1.038, 6.57], [7.304, 10.127, 7.391], [2.929, 1.946, 12.282], [5.39, 5.665, 10.028], [7.029, 9.414, 13.495], [4.506, 4.257, 7.525], [0.11, 7.644, 7.51], [5.345, 5.358, 8.438], [6.211, 4.466, 13.428], [3.329, 9.028, 7.837], [9.567, 7.525, 5.13], [6.842, 2.643, 6.906], [8.369, 2.185, 13.314], [5.441, 2.79, 17.99], [3.07, 7.743, 11.085], [9.019, 2.313, 11.878], [4.144, 4.784, 10.67], [10.42, 10.313, 13.976], [6.701, 5.279, 10.845], [1.121, 4.25, 11.681], [1.065, 8.51, 12.467], [1.896, 0.692, 12.387], [10.34, 3.639, 23.89], [3.407, 9.047, 18.589], [10.333, 5.347, 20.213], [10.338, 10.33, 22.365], [5.088, 9.211, 22.077], [5.117, 5.268, 18.228], [4.791, 6.586, 19.812], [5.087, 6.489, 21.878], [5.089, 3.96, 22.068], [6.836, 3.64, 23.887], [3.304, 2.583, 19.499], [8.588, 9.215, 22.072], [5.004, 1.567, 19.803], [6.838, 5.078, 22.358], [10.34, 6.446, 23.83], [10.336, 1.196, 23.842], [1.606, 4.803, 18.163], [1.587, 9.21, 22.073], [6.796, 2.766, 20.165], [3.358, 5.23, 20.275], [1.587, 7.737, 23.462], [3.41, 0.114, 20.183], [3.428, 3.961, 17.567], [8.589, 3.965, 22.076], [8.513, 0.532, 18.33], [3.31, 7.935, 20.321], [9.588, 7.738, 16.91], [6.82, 9.605, 18.438], [5.096, 1.239, 21.881], [8.588, 6.492, 21.875], [3.335, 8.886, 23.892], [6.694, 0.134, 20.189], [10.032, 10.228, 16.494], [1.625, 10.055, 18.309], [6.813, 4.2, 18.743], [1.588, 2.491, 23.466], [8.904, 6.712, 19.865], [5.087, 7.739, 23.464], [9.903, 2.475, 16.024], [8.475, 3.166, 18.24], [10.34, 5.076, 22.358], [3.338, 6.443, 23.834], [1.592, 6.487, 21.876], [10.336, 8.887, 23.889], [3.338, 10.324, 22.364], [10.103, 9.361, 18.34], [6.837, 6.446, 23.833], [6.838, 8.888, 23.89], [8.589, 1.244, 21.881], [1.635, 1.33, 19.577], [1.59, 3.958, 22.072], [0.211, 7.721, 19.426], [3.339, 3.637, 23.889], [3.339, 5.076, 22.359], [8.587, 7.742, 23.46], [5.09, 2.492, 23.463], [3.34, 1.195, 23.833], [8.693, 1.764, 19.886], [1.584, 1.238, 21.883], [5.479, 8.117, 18.596], [2.998, 7.06, 18.171], [6.838, 10.33, 22.366], [10.463, 3.613, 17.732], [10.284, 0.11, 20.14], [3.746, 5.045, 15.982], [8.588, 2.492, 23.467], [4.973, 0.242, 18.117], [10.479, 2.646, 19.701], [6.842, 1.197, 23.841], [8.312, 8.527, 19.189], [1.448, 2.227, 17.704], [1.738, 6.344, 19.628], [7.211, 9.971, 16.471], [4.871, 0.166, 14.944], [3.54, 2.414, 16.137], [8.798, 8.73, 14.808], [7.511, 6.534, 15.767], [6.351, 1.114, 13.281], [5.041, 6.804, 16.366], [8.172, 5.833, 18.206], [8.533, 1.076, 16.335], [5.208, 1.412, 16.441], [6.814, 5.608, 20.259], [1.28, 0.997, 15.826], [2.214, 3.461, 12.679], [9.736, 5.074, 16.369], [3.755, 8.878, 16.513], [6.919, 2.089, 15.622], [4.133, 4.064, 14.036], [8.33, 4.128, 14.581]]}, "structure_after_r2SCAN": {"cell_angstrom": [10.5, 10.5, 29.0], "elements": "O O O O O O Si Si O Si Si O Si Si O O O Si O O O O O Si O Si O O O O O O Si O O Si Si Si O Si O O O O Si O O O Si O O Si Si Si O Si O O O Si O Si O O O Si O O O Si O O O Hf O Hf O O Hf O O O O O Hf Hf O O O O O O Hf O Hf O O O O Hf O O O O O O Hf Hf Hf Hf O O Hf O O O Hf Hf O O O Hf O O O Hf Hf Hf O Hf O O O Hf Hf O O Hf O O O O O Hf O O O Ca O Ca Ca O Sn Sn O Ca O O O O Ca Ca", "tags": "010010110101110000001111100001100101110110010101000011100010001111111111211221122212122212112112111122211112121122222122212122222121121112112111111111111111111111", "positions_angstrom": [[6.141, 8.973, 7.404], [1.15, 5.927, 11.947], [9.391, 1.949, 9.163], [10.166, 5.298, 6.357], [0.793, 7.687, 9.956], [6.963, 2.756, 8.516], [8.329, 3.192, 9.271], [1.216, 9.998, 13.25], [1.742, 6.793, 5.585], [4.361, 8.526, 10.513], [8.683, 5.002, 6.964], [9.057, 0.776, 11.267], [8.33, 6.406, 16.852], [3.747, 9.469, 15.091], [5.403, 3.307, 6.558], [3.148, 7.397, 7.762], [1.824, 9.548, 8.086], [3.17, 6.574, 6.358], [3.683, 3.306, 8.536], [4.172, 9.455, 9.153], [5.06, 9.302, 11.784], [10.277, 3.354, 11.916], [6.138, 7.069, 12.715], [3.182, 3.617, 10.014], [5.252, 7.298, 10.028], [0.199, 6.823, 6.108], [8.494, 9.266, 6.68], [4.538, 7.1, 5.629], [6.724, 8.22, 5.108], [3.318, 2.19, 10.762], [7.998, 3.168, 10.845], [7.877, 6.436, 6.742], [0.592, 8.653, 8.674], [1.63, 4.083, 10.171], [10.077, 9.801, 9.157], [9.055, 0.442, 9.65], [1.48, 7.455, 11.391], [5.734, 8.538, 13.119], [7.638, 0.006, 8.918], [6.868, 5.605, 12.537], [2.269, 9.759, 14.501], [3.407, 5.007, 6.609], [8.854, 4.558, 8.537], [4.167, 2.074, 13.234], [5.357, 8.448, 6.047], [8.375, 5.648, 13.036], [4.016, 9.436, 6.389], [4.52, 8.288, 14.264], [8.147, 7.855, 5.898], [7.968, 3.675, 6.278], [6.979, 1.038, 6.57], [7.304, 10.127, 7.391], [2.891, 2.016, 12.31], [5.349, 5.696, 10.03], [6.901, 9.483, 13.675], [4.506, 4.257, 7.525], [0.11, 7.644, 7.51], [5.345, 5.358, 8.438], [6.046, 4.538, 13.454], [3.329, 9.028, 7.837], [9.567, 7.525, 5.13], [6.842, 2.643, 6.906], [8.271, 2.248, 13.316], [5.09, 2.854, 18.111], [3.037, 7.816, 11.148], [8.959, 2.356, 11.893], [4.074, 4.843, 10.638], [10.398, 10.437, 14.003], [6.633, 5.336, 10.911], [1.067, 4.295, 11.686], [0.98, 8.579, 12.468], [1.901, 0.722, 12.396], [9.952, 3.845, 24.063], [3.023, 9.2, 18.695], [9.982, 5.523, 20.411], [9.951, 10.535, 22.537], [4.701, 9.417, 22.25], [4.708, 5.328, 18.438], [4.426, 6.711, 19.978], [4.7, 6.695, 22.051], [4.702, 4.165, 22.241], [6.449, 3.846, 24.06], [2.923, 2.759, 19.69], [8.201, 9.42, 22.244], [4.593, 1.73, 19.959], [6.451, 5.284, 22.531], [9.953, 6.651, 24.002], [9.949, 1.402, 24.014], [1.24, 4.955, 18.295], [1.2, 9.415, 22.246], [6.463, 2.946, 20.288], [2.956, 5.422, 20.46], [1.2, 7.943, 23.634], [2.956, 0.29, 20.362], [3.017, 3.891, 17.67], [8.202, 4.17, 22.248], [8.221, 0.562, 18.55], [2.923, 8.087, 20.411], [9.025, 7.888, 16.936], [6.4, 9.767, 18.686], [4.708, 1.444, 22.053], [8.201, 6.697, 22.048], [2.948, 9.091, 24.064], [6.332, 0.321, 20.375], [9.501, 10.408, 16.534], [1.204, 10.226, 18.376], [6.44, 4.328, 18.84], [1.201, 2.696, 23.639], [8.528, 6.847, 20.035], [4.7, 7.944, 23.637], [9.67, 2.621, 16.15], [8.023, 3.102, 18.167], [9.953, 5.282, 22.531], [2.951, 6.648, 24.006], [1.205, 6.692, 22.048], [9.949, 9.092, 24.061], [2.951, 10.529, 22.536], [9.685, 9.482, 18.398], [6.45, 6.652, 24.005], [6.451, 9.093, 24.063], [8.202, 1.45, 22.053], [1.241, 1.475, 19.724], [1.203, 4.163, 22.244], [-0.191, 7.844, 19.454], [2.952, 3.842, 24.061], [2.952, 5.281, 22.531], [8.2, 7.947, 23.633], [4.702, 2.698, 23.635], [2.953, 1.4, 24.006], [8.317, 1.869, 20.043], [1.197, 1.443, 22.056], [5.102, 8.244, 18.786], [2.585, 7.236, 18.238], [6.451, 10.535, 22.538], [10.117, 3.795, 17.824], [9.947, 0.277, 20.326], [3.396, 5.002, 16.125], [8.201, 2.697, 23.64], [4.503, 0.359, 18.371], [10.051, 2.811, 19.755], [6.455, 1.403, 24.013], [7.91, 8.63, 19.313], [1.176, 2.444, 17.829], [1.369, 6.5, 19.736], [6.587, 10.528, 16.832], [4.676, 0.265, 14.97], [3.238, 2.333, 16.281], [8.847, 8.967, 14.739], [6.906, 6.346, 16.097], [6.241, 1.219, 13.376], [4.581, 6.832, 16.57], [7.963, 5.817, 18.409], [8.141, 1.442, 16.641], [4.98, 1.422, 16.556], [6.449, 5.767, 20.392], [0.939, 1.054, 15.94], [2.148, 3.508, 12.694], [9.392, 5.234, 16.448], [3.552, 9.023, 16.619], [6.603, 2.332, 15.635], [4.007, 4.12, 14.154], [8.098, 4.164, 14.642]]}, "run_times": ["melt and quench of 2 cells with the learned potential PET-MAD, 64 runs (162 atoms): 1,901 to 6,134 s each on 4 vCPUs (AMD EPYC, Intel Xeon).", "r²SCAN relaxation, 128 runs (162 atoms): 123 to 1,045 s each on 16 vCPUs (AMD EPYC, Intel Xeon).", "HSE06 single point, 4 runs (162 atoms): 644 to 1,051 s each on 16 vCPUs (Intel Xeon)."]}